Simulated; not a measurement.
{"formula": "K2NiP2", "space_group": "Cmcm", "property": "electronic permittivity and Born charges", "method": {"name": "HSE06 perturbation theory, with the ions held, on the structure from r²SCAN", "program": "dft", "known_error": "In our tests of HSE06 on 19 crystals without moments, the electronic permittivity was typically 2% from the measured one, and at worst 35% too low."}, "notes": ["The indices and the reflectance, at normal incidence, hold well below the gap and above the vibrations, and the polarisability is by Clausius and Mossotti's relation. A single permittivity is a mean over directions, and the single index and the reflectance follow from the mean electronic permittivity. The principal indices are listed lowest first, and the birefringence is their spread.", "Tensors have x along a and y in the plane of a and b, and a Born tensor is that of the atom at its site's listed position, with a row for each direction of the field. An element's sites are numbered in the structure's order.", "The structure's stability wasn't tested in HSE06."], "caution": "Some of these results are doubtful; see the notes after them.", "structure": {"cell": {"a": 6.407, "b": 13.724, "c": 5.55}, "sites": [["K", "4c", 0, 0.2125, 0.25], ["K", "4c", 0, 0.5843, 0.25], ["Ni", "4a", 0, 0, 0], ["P", "8g", 0.1698, 0.8998, 0.25]], "relaxed_in": "r²SCAN", "starting_structure": "a measured one from the Crystallography Open Database"}, "values": {"electronic_permittivity": 5.96, "refractive_index": 2.44, "principal_refractive_indices": [2.23, 2.261, 2.794], "birefringence": 0.565, "reflectance_below_the_gap": 0.176, "electronic_polarisability_Å3_per_formula_unit": 18.2, "electronic_permittivity_tensor": [[4.97, 0, 0], [0, 5.11, 0], [0, 0, 7.81]], "born_charges_e": [{"site": "K1", "mean": 1.23, "tensor": [[0.84, 0, 0], [0, 1.6, 0], [0, 0, 1.25]]}, {"site": "K2", "mean": 1.25, "tensor": [[1.64, 0, 0], [0, 0.89, 0], [0, 0, 1.21]]}, {"site": "Ni", "mean": -0.33, "tensor": [[0.03, 0, 0], [0, -0.4, -0.47], [0, 0.26, -0.62]]}, {"site": "P", "mean": -1.07, "tensor": [[-1.25, 0.48, 0], [1.35, -1.04, 0], [0, 0, -0.92]]}]}, "ground_state": {"method": "r²SCAN", "program": "dft", "energy_above_hull_meV_per_atom": 0, "magnetic_order": "none"}, "notes_on_the_results": {"notes": ["Where the gap without exact exchange is narrow or closed, as it is here, HSE06's electronic permittivity can be far off.", "The remaining notes are on the crystal's structure and ground state.", "At its size, the gap in r²SCAN is typically 20 to 40% too narrow, by our tests, and can be under half the real one."]}, "run_times": {"this_property": ["HSE06 single point (10 atoms, 36 k-points): 23 s on 16 vCPUs (Intel Xeon).", "HSE06 DFPT permittivity and Born charges with their ground state (10 atoms, 36 k-points, further k-points of its own for the field's response): 1.8 min on 32 vCPUs (Intel Xeon).", "Together these used 64 vCPU-minutes."]}}